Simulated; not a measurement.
{"formula": "Ge", "space_group": "Fd-3m", "property": "relaxed structure and formation energy", "method": {"name": "r²SCAN", "program": "dft", "known_error": "On elements in our tests, it missed measured volumes by 1.5% on average. Its competing phases and elements may have used one too. Put on one zero, their energies agreed within 0.13 meV per atom in nine of ten, but about one magnetic run in fifty ended in another state."}, "notes": ["A learned potential took the relaxation's first steps, and DFT finished it. No distortion of lower symmetry was looked for, except any that an order of spins or orbitals brings, so the crystal may be unstable against one.", "The hull is built from a list of measured and predicted phases of these elements, in the same method. Most of those were relaxed by a learned potential and then loosely by DFT, which in a few left the potential's cell as it was.", "A label such as Ge1 counts that element's sites, in the structure's order.", "The formation energy is relative to diamond Ge."], "structure": {"origin_choice": 2, "cell": {"a": 15.249}, "sites": [["Ge", "8a", 0.125, 0.125, 0.125], ["Ge", "32e", 0.2169, 0.2169, 0.2169], ["Ge", "96g", 0.0674, 0.0674, 0.3704]], "relaxed_in": "r²SCAN", "before_relaxation": {"source": "a calculated one from the Materials Project", "space_group": "Fd-3m", "origin_choice": 2, "cell": {"a": 15.251}, "sites": [["Ge", "8a", 0.125, 0.125, 0.125], ["Ge", "32e", 0.2169, 0.2169, 0.2169], ["Ge", "96g", 0.0675, 0.0675, 0.3704]]}}, "values": {"formation_energy_eV_per_atom": 0.045, "energy_above_hull_meV_per_atom": 45, "cohesive_energy_eV_per_atom": 3.83, "band_gap_eV": 1.06, "gap_is_direct": true, "least_direct_gap_eV": 1.06, "density_g_per_cm3": 4.63, "volume_Å3_per_atom": 26.07, "magnetic_order": "none", "dimensions_of_bonding": 3, "is_polar": false, "nearest_neighbours_Å": {"Ge–Ge": 2.43}, "neighbours": {"Ge1": "4 Ge at 2.43 Å [tetrahedron]", "Ge2": "4 Ge (1 at 2.43 and 3 at 2.45 Å) [tetrahedron]", "Ge3": "4 Ge (1 at 2.45, 2 at 2.46 and 1 at 2.48 Å) [tetrahedron, angles 106 to 120°]"}}, "measured": ["Measured on Ge (diamond structure, Fd-3m): cohesive energy 3.85 eV per atom (single crystal).", "Measured on Ge (diamond, Fd-3m): cohesive energy 3.9 eV per atom.", "Measured on Ge (α, Fd-3m): density 5.32 g/cm³.", "Measured on Ge (diamond cubic, Fd-3m): density 5.35 g/cm³ (given as specific gravity).", "Measured on Ge (P43212): volume 20.45 Å³/atom (diffraction)."], "notes_on_the_results": {"notes": ["Another structure of this formula, a measured one (COD 9011999) in space group Fd-3m too but with its atoms arranged differently, lies 44 meV per atom below the crystal. That structure has a formation energy of 0.001 eV per atom and 22.8 Å³ per atom, and is listed with 2 atoms in its primitive cell. On its own mesh of k-points, that structure's gap is 0.4 eV in r²SCAN (a full calculation, which looks between those k-points, may find it up to 1 eV narrower, or closed).", "No moments survive from a start with parallel spins.", "The band gap is direct, at L.", "At its size, the gap in r²SCAN is typically 20 to 40% too narrow, by our tests, and can be under half the real one."]}, "run_times": {"relaxation_and_ground_state": ["The learned potential PET-MAD, first guess at the structure, which DFT may not use (34 atoms): 10 s on 4 vCPUs (Intel Xeon).", "r²SCAN single point (34 atoms, 16 k-points, spin-polarised): 26 s on 4 vCPUs (AMD EPYC).", "r²SCAN single point (34 atoms, 4×4×4 k-mesh): 10 s on 16 vCPUs (AMD EPYC).", "r²SCAN relaxation (34 atoms, 16 k-points, 4 steps): 11 s on 16 vCPUs (AMD EPYC).", "r²SCAN single point with band energies (34 atoms, 16 k-points, bands at 8 k-points): 9 s on 16 vCPUs (AMD EPYC).", "r²SCAN single point with band energies (34 atoms, 16 k-points, bands at 3 k-points): 24 s on 4 vCPUs (AMD EPYC).", "Together these used 12 vCPU-minutes."]}}